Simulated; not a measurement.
{"molecule": "SiMe3(OAc)", "what": "The cross section and rate for the ionisation of (acetato)trimethylsilane by electrons, with its polarisability, in the gas", "formula": "C5H12O2Si", "ligands": {"Me": "methyl", "OAc": "acetato"}, "about": "Each species is calculated as one molecule in vacuum, in its lowest form found. Molecules are chosen to fill series, and some have never been made.", "series": ["The ions of MMe3(OAc), in the gas", "The ions of Si(OAc)X3, in the gas", "The ions of SiMe3X, in the gas"], "method": {"structure": "The lowest form found of the neutral, a singlet, from starts that the learned potential OrbMol-v2 proposed. It was relaxed in ωB97X-D3(BJ), in PySCF.", "cross_section": "The binary-encounter-Bethe (BEB) model of Kim and Rudd (Phys. Rev. A 50, 3954), a formula with no fitted constant, on the binding and kinetic energies of Hartree–Fock orbitals from PySCF 2.15.1. Those are in def2-TZVP. The level with the largest share (74%) of the orbital that ωB97X-D3(BJ)'s ion lacks is moved to ωB97M-V's vertical ionisation energy, as is any that lies above that, and the others keep Hartree–Fock's energies, which are often too deep. The rates depend strongly on those levels, so they're rougher than the peak. It's the total over all the ions that a collision gives, but leaves out excitation followed by autoionisation. Orbitals of like energies are listed together. Atoms beyond Ne have that basis uncontracted, and SBKJC core potentials, after Huo and Kim (Chem. Phys. Lett. 319, 576). Ionisation from those cores is left out.", "on_G₀W₀'s_levels": "The same sum, on ωB97X-D3(BJ)'s orbitals in that basis, with their binding energies from PySCF's G₀W₀ (density-fitted, by analytic continuation), and with no level moved. Each estimates a band of the photoelectron spectrum, without spin–orbit coupling, though beyond about 20 eV a real band often breaks up into satellites. Levels that DFT puts deeper than 40 eV only keep DFT's energies, and are marked so. A level's make-up is Löwdin's, in the free atoms' orbitals.", "dipole_and_polarisability": "ωB97M-V without its VV10 term, in PySCF, with all electrons in x2c-TZVPPall and diffuse functions. The polarisability is the electronic part alone, from the dipole in small static fields."}, "checks_against_measurements": ["On 13 measured peak cross sections of main-group molecules (etchants, CO2 and halides of Si, Ga, Ge and Sn), BEB on Hartree–Fock's levels is off by a mean of 1.54 Å² (20.6%), and it misses the limits that were set beforehand (20% in values, 50% in their differences, and 85% of those with the right sign). Its mean signed error is -9.8%, and its largest is 3.71 Å². Its differences between related molecules are 38% off, and 10 of the 11 that are clearly not zero have the right sign. On those 13, BEB on G₀W₀'s levels is off by 22.7%, and misses the limits too. On 7 more (alcohols, oxides of nitrogen and C2H2), which are too few to judge, the two are off by 12.5% and 20.6%, or 16.1% and 19.5% with a rough value for SiMe4.", "The rates, and the cross sections away from the peak, aren't checked.", "On 240 measured photoelectron bands up to 20 eV, of 50 small closed-shell molecules with no metal (matched in order), G₀W₀ is off by a mean of 0.24 eV (1.6%) and at most 1.0 eV, which passes the limit of 3% that was set beforehand. On 58 measured first bands of closed shells, many with heavy atoms, G₀W₀ is off by a mean of 0.15 eV (1.3%) and at most 0.5 eV, which passes the limit of 3% that was set beforehand. Radicals' aren't checked.", "On 16 measured polarisabilities (of hydrides, halides, three metallocenes and OsO4), ωB97M-V is off by a mean of 0.31 Å³ (3.6%), which passes the limit of 6% that was set beforehand, as do its trends. It had no case like this one, so this counts as unchecked."], "vertical_ionisation_energy_eV": {"ωB97M-V": 10.13, "PBE0-D3(BJ)": 9.78, "r²SCAN-D4": 9.44, "B2GP-PLYP-D3(BJ)": 10.23, "CCSD(T)": 10.29}, "Hartree–Fock_orbitals_[binding_eV,kinetic_eV,electrons]": [[11.7, 34.8, 4], [12.2, 56.8, 2, "moved to the ionisation energy"], [13.0, 53.2, 2], [13.9, 48.7, 2], [14.5, 28.3, 6], [15.1, 28.2, 4], [15.5, 27.1, 4], [15.6, 33.0, 2], [16.3, 29.6, 2], [17.5, 39.0, 2], [18.4, 45.7, 2], [18.8, 58.2, 2], [21.9, 51.5, 2], [25.1, 33.0, 4], [26.3, 29.7, 2], [27.6, 38.2, 2], [36.5, 76.4, 2], [39.2, 67.7, 2], [306.0, 435.9, 10], [559.4, 794.4, 4]], "BEB_cross_section_Å²": {"12 eV": 0.213, "15 eV": 1.24, "20 eV": 5.07, "30 eV": 11.2, "50 eV": 16.7, "70 eV": 18.1, "100 eV": 17.9, "200 eV": 14.5, "500 eV": 8.66, "1000 eV": 5.28}, "its_peak": {"eV": 80, "Å²": 18.2}, "BEB_rate_coefficient_for_Maxwellian_electrons_m³_per_s": {"kT = 2 eV": {"value": 2.1e-16, "with_the_methods'_highest_and_lowest_ionisation_energies": [2e-16, 2.5e-16]}, "kT = 3 eV": {"value": 2.2e-15, "with_the_methods'_highest_and_lowest_ionisation_energies": [2.1e-15, 2.4e-15]}, "kT = 5 eV": {"value": 1.8e-14, "with_the_methods'_highest_and_lowest_ionisation_energies": [1.7e-14, 1.8e-14]}, "kT = 10 eV": {"value": 1.1e-13, "with_the_methods'_highest_and_lowest_ionisation_energies": [1.1e-13, 1.1e-13]}}, "on_G₀W₀'s_levels": {"G₀W₀_levels_[binding_eV,kinetic_eV,electrons,make-up]": [[10.5, 64.0, 2, "82% O 2p"], [10.9, 39.7, 2, "54% C 2p, 26% O 2p"], [11.1, 33.6, 2, "64% C 2p"], [11.9, 52.0, 2, "66% O 2p, 21% C 2p"], [12.4, 52.7, 2, "56% O 2p, 27% C 2p"], [13.7, 30.8, 4, "54% C 2p, 36% H 1s"], [13.9, 29.7, 2, "56% C 2p, 35% H 1s"], [14.2, 29.1, 2, "55% C 2p, 33% H 1s"], [14.3, 32.8, 2, "52% C 2p, 29% H 1s"], [14.6, 25.3, 2, "57% C 2p, 32% H 1s"], [14.6, 28.0, 4, "56% C 2p, 32% H 1s"], [15.2, 29.3, 2, "55% C 2p"], [16.1, 37.1, 2, "48% C 2p, 37% O 2p"], [16.3, 52.0, 2, "54% O 2p, 24% C 2p"], [16.7, 48.9, 2, "35% O 2p, 35% C 2p"], [19.7, 50.6, 2, "45% O 2p"], [22.2, 33.9, 4, "52% C 2s, 37% H 1s"], [23.2, 30.6, 2, "49% C 2s, 32% H 1s"], [24.2, 38.4, 2, "46% C 2s, 22% H 1s"], [30.8, 77.5, 2, "66% O 2s, 26% C 2p"], [33.3, 67.9, 2, "55% O 2s, 24% C 2s"], [279.9, 435.5, 10, "99% C 1s", "DFT's"], [522.9, 793.8, 4, "100% O 1s", "DFT's"]], "BEB_cross_section_Å²": {"12 eV": 0.312, "15 eV": 1.86, "20 eV": 6.44, "30 eV": 13.3, "50 eV": 19.0, "70 eV": 20.4, "100 eV": 20.0, "200 eV": 16.1, "500 eV": 9.5, "1000 eV": 5.77}, "its_peak": {"eV": 77, "Å²": 20.5}, "BEB_rate_coefficient_for_Maxwellian_electrons_m³_per_s": {"kT = 2 eV": 2.8e-16, "kT = 3 eV": 2.9e-15, "kT = 5 eV": 2.2e-14, "kT = 10 eV": 1.3e-13}, "agreement": "Its first level, at 10.50 eV, is 4% above ωB97M-V's vertical ionisation energy. Its peak is 12% above that on Hartree–Fock's levels, and its rate at kT = 3 eV is 32% above theirs."}, "in_ωB97M-V": {"dipole_moment_D": 1.77, "mean_polarisability_Å³": 13.8}, "atoms_in_ωB97X-D3(BJ)_Å": "Si 0.000 0.000 0.000; C 1.584 -0.350 -0.910; H 2.409 -0.485 -0.192; H 1.841 0.480 -1.585; H 1.502 -1.273 -1.506; C -0.454 -1.414 1.122; H 0.314 -1.551 1.900; H -1.417 -1.228 1.624; H -0.540 -2.356 0.559; C 0.062 1.605 0.937; H 0.824 1.549 1.732; H -0.907 1.822 1.414; H 0.317 2.440 0.269; O -0.500 1.756 -2.287; C -1.358 0.923 -2.104; C -2.597 0.768 -2.951; O -1.303 0.028 -1.105; H -2.625 -0.246 -3.378; H -2.601 1.516 -3.753; H -3.490 0.883 -2.320", "run_times": ["ωB97X-D3(BJ) relaxations of a neutral species, with its vibrations, and its single points in four functionals and with spin–orbit coupling, and its ions at that structure, its Hartree–Fock orbitals and its dipole in small fields, in PySCF (20 atoms): 733 s on 8 vCPUs (AMD EPYC).", "ωB97X-D3(BJ) single points of a neutral and its cation, with the neutral's Hartree–Fock orbitals and G0W0 levels, in PySCF (20 atoms): 118 s on 8 vCPUs (Intel Xeon)."]}